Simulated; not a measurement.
{"formula": "Rb3InOS2", "space_group": "C2/m", "property": "effective masses", "method": {"name": "r²SCAN+rVV10 without spin–orbit coupling or phonons, as the bare bands' conductivity masses, averaged over each edge's carriers at 300 K", "program": "The DFT code and BoltzTraP2 26.3.1", "known_error": "We have no test on bands as narrow as its holes', whose masses depend strongly on the functional, and whose real carriers often hop as small polarons, while in our tests the electrons' masses of 12 semiconductors were 8% off HSE06's."}, "notes": ["A carrier's mass is the harmonic mean over directions.", "The distance to the next band is the least at one k-point, among the states within 0.1 eV of the edge.", "Coordinates of k are in the reciprocal axes of the conventional cell.", "The remaining notes are on the crystal's structure and ground state.", "The gap of an oxide of Zn, Cd, In or tetravalent Sn in r²SCAN+rVV10 is often half the real one."], "values": {"electron_mass_mₑ": 0.37, "electron_masses_by_direction_mₑ": {"at 17° from [101]": 0.33, "along b": 0.34, "at 6° from [10−1]": 0.46}, "electron_density_of_states_mass_mₑ": 0.37, "effective_density_of_conduction_states_at_300_K_per_cm3": 5.6e+18, "conduction_bottom_at": "Γ", "distance_to_the_next_conduction_band_eV": 1.86, "hole_mass_mₑ": 5.3, "hole_masses_by_direction_mₑ": {"at 6° from [101]": 2.4, "along b": 13, "at 18° from [10−1]": 14}, "hole_density_of_states_mass_mₑ": 5.3, "effective_density_of_valence_states_at_300_K_per_cm3": 3.1e+20, "valence_top_at": "zone-boundary point k = (0, 1, 0)", "distance_to_the_next_valence_band_eV": 0.08}, "structure": {"cell": {"a": 8.636, "b": 13.712, "c": 7.038, "beta": 99.54}, "sites": [["Rb", "4g", 0, 0.1642, 0], ["Rb", "4h", 0, 0.2402, 0.5], ["Rb", "4i", 0.368, 0, 0.1802], ["In", "4i", 0.1621, 0, 0.6292], ["O", "4i", 0.0763, 0, 0.3293], ["S", "8j", 0.1958, 0.3574, 0.2282]], "relaxed_in": "r²SCAN+rVV10", "starting_structure": "a calculated one, made by putting other elements into a structure from the Materials Project or the Crystallography Open Database and relaxing it with the learned potential PET-OMat"}, "ground_state": {"method": "r²SCAN+rVV10", "program": "dft", "energy_above_hull_meV_per_atom": 28, "magnetic_order": "none"}, "run_times": {"this_property": ["r²SCAN+rVV10 single point with band energies, 6 runs (14 atoms, 24 k-points): from 8 s (bands at 42 k-points) to 34 s (bands at 288 k-points) on 16 vCPUs, summing to 1.7 min.", "BoltzTraP2, band interpolation and Boltzmann transport (14 atoms, 7 bands, 477 irreducible k-points): 25 s on 4 vCPUs (AMD EPYC).", "Together these used 29 vCPU-minutes."]}}